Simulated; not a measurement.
{"formula": "LaYO3", "space_group": "Imma", "property": "Seebeck coefficient against doping and temperature", "of": {"carriers": "holes"}, "method": {"name": "Boltzmann equation at a constant relaxation time, on HSE06's bands with spin–orbit coupling, as our own script fitted them to its levels and r²SCAN's", "program": "The DFT code and BoltzTraP2 26.3.1", "known_error": "In our only tests with gaps over 1 eV in r²SCAN, on three oxides and TiCoSb, whose gaps reach 2.2 eV, it fell short of all 14 measured coefficients, typically by a third."}, "notes": ["BoltzTraP2 interpolated the bands from 146 k-points that symmetry leaves distinct, and misses further points near the edges by about 2 meV.", "Each mass is that of one parabolic band with as many holes and the same conductivity or Seebeck coefficient.", "The values without an axis are for grains of all orientations side by side.", "While one sign of carrier conducts, the coefficient depends on how the relaxation time changes with energy, and not on its length. The second set of values has scattering in proportion to the density of states, which in doped crystals missed measurements by more, nearly always falling short, and sometimes had the wrong sign.", "Doping only moves the Fermi level in the static crystal's bands, which is crude at 10²¹ per cm³. Phonon drag and polarons are left out, and whether the crystal can be so doped or so heated isn't calculated.", "The remaining notes are on the crystal's structure and ground state.", "The gap in r²SCAN is typically 20 to 30% too narrow, by our tests."], "caution": "The crystal's structure or ground state is in some doubt; see the notes after the results.", "values": {"net_doping_per_cm3": [1e+18, 1e+19, 1e+20, 1e+21], "seebeck_coefficient_microvolt_per_K": {"300 K": [544, 348, 169, 87], "600 K": [696, 498, 309, 165], "900 K": [795, 597, 401, 225]}, "seebeck_coefficient_with_scattering_by_density_of_states_microvolt_per_K": {"300 K": [475, 280, 103, -25], "600 K": [589, 391, 199, 34], "900 K": [672, 474, 278, 96]}, "seebeck_coefficient_by_axis_microvolt_per_K": {"a": {"300 K": [546, 349, 170, 79], "600 K": [685, 487, 296, 146], "900 K": [770, 572, 376, 196]}, "b": {"300 K": [551, 355, 178, 115], "600 K": [728, 530, 342, 198], "900 K": [833, 635, 440, 261]}, "c": {"300 K": [538, 342, 162, 90], "600 K": [703, 506, 318, 188], "900 K": [822, 624, 429, 257]}}, "conductivity_over_relaxation_time_1e18_per_ohm_m_s": {"300 K": [0.02, 0.2, 1.8, 11], "600 K": [0.012, 0.12, 1.1, 8.3], "900 K": [0.0075, 0.075, 0.74, 6.3]}, "conductivity_over_relaxation_time_by_axis_1e18_per_ohm_m_s": {"a": {"300 K": [0.038, 0.37, 3.5, 20], "600 K": [0.022, 0.22, 2.1, 14], "900 K": [0.013, 0.13, 1.2, 10]}, "b": {"300 K": [0.0076, 0.076, 0.71, 5.1], "600 K": [0.0053, 0.053, 0.51, 4.2], "900 K": [0.0039, 0.039, 0.38, 3.5]}, "c": {"300 K": [0.015, 0.15, 1.4, 7.4], "600 K": [0.0089, 0.089, 0.84, 6.2], "900 K": [0.0061, 0.061, 0.59, 5.3]}}, "fermi_level_below_the_valence_band_top_eV": {"300 K": [-0.1, -0.04, 0.04, 0.15], "600 K": [-0.28, -0.16, -0.04, 0.1], "900 K": [-0.51, -0.33, -0.15, 0.04]}, "conductivity_mass_in_electron_masses": {"300 K": [1.4, 1.4, 1.5, 2.6], "600 K": [2.3, 2.3, 2.5, 3.4], "900 K": [3.7, 3.8, 3.8, 4.5]}, "seebeck_mass_in_electron_masses": {"300 K": [1.5, 1.5, 1.6, 3.1], "600 K": [2.4, 2.4, 2.5, 3.5], "900 K": [3.4, 3.4, 3.5, 4.0]}, "highest_power_factor_over_relaxation_time_1e10_W_per_m_K2_s": {"300 K": 8.2, "600 K": 23, "900 K": 32}, "doping_at_that_power_factor_per_cm3": {"300 K": 1e+21, "600 K": 1e+21, "900 K": 1e+21}, "seebeck_coefficient_at_that_power_factor_microvolt_per_K": {"300 K": 87, "600 K": 165, "900 K": 225}, "with_a_coefficient_of_at_least_100_microvolt_per_K": {"highest_power_factor_over_relaxation_time_1e10_W_per_m_K2_s": {"300 K": 5.9}, "doping_at_that_power_factor_per_cm3": {"300 K": 4e+20}, "seebeck_coefficient_at_that_power_factor_microvolt_per_K": {"300 K": 100}}, "gap_of_these_bands_eV": 5.22}, "structure": {"cell": {"a": 6.009, "b": 8.673, "c": 5.939}, "sites": [["La", "4e", 0, 0.25, 0.47], ["Y", "4a", 0, 0, 0], ["O", "4e", 0, 0.25, 0.8606], ["O", "8g", 0.25, 0.0808, 0.25]], "relaxed_in": "r²SCAN", "starting_structure": "a calculated one from the Alexandria database"}, "ground_state": {"method": "r²SCAN", "program": "dft", "energy_above_hull_meV_per_atom": 53, "magnetic_order": "none"}, "notes_on_the_results": {"notes": ["The bands are r²SCAN's, corrected by a fit to HSE06's own levels at 75 k-points. Near the edges the fit misses a point that is left out of it by about 9 meV, on average.", "The bands have a gap of 5.22 eV, against a gap of 4.34 eV in r²SCAN with spin–orbit coupling. HSE06 places f bands only roughly, so these results would be unreliable if the narrow f bands of La lay near a band edge, which this calculation doesn't tell.", "Within 0.3 eV of their top, the valence bands have maxima at Γ (one valley), at the zone-boundary point k = (0.5, 0, 0.5) (2 valleys, 0.18 eV lower), at the zone-boundary point k = (0, 0.5, 0.5) (2 valleys, 0.19 eV lower), at the zone-boundary point k = (0, 0.5, 0.5) (2 valleys, 0.22 eV lower) and further off at other points. Here k is in the reciprocal axes of the conventional cell. Valleys with a barrier of under 15 meV between them count as one.", "The highest power factor is sought among the dopings of 10¹⁷ to 10²¹ per cm³ that give the coefficient the carriers' own sign, and leave the Fermi level within 0.5 eV of the gap. At 300, 600 and 900 K it is still rising at one of those limits. At 300 K its coefficient is under 100 μV/K in size, so the carriers' own conduction of heat would leave a poor thermoelectric.", "The remaining notes are on the crystal's structure and ground state.", "Another structure of this formula, one from the Materials Project in space group Pnma, lies 37 meV per atom below the crystal."]}, "run_times": {"this_property": ["r²SCAN+SOC single point with band energies, 5 runs (10 atoms, 72 k-points): from 8 s (bands at 48 k-points) to 16 s (bands at 87 k-points) on 16 vCPUs (AMD EPYC), summing to 54 s.", "r²SCAN+SOC single point with band energies (10 atoms, 72 k-points, bands at 4 k-points): 16 s on 4 vCPUs (AMD EPYC).", "Gaussian-process model of a hybrid's correction to the bands, 4 runs: 1 to 3 s each on 4 vCPUs (AMD EPYC), summing to 8 s.", "HSE06+SOC single point with band energies, 3 runs (10 atoms, 3×3×3 k-mesh, light settings): from 59 s (bands at 20 k-points) to 76 s (bands at 27 k-points) on 16 vCPUs (AMD EPYC), summing to 3.4 min.", "BoltzTraP2, band interpolation and Boltzmann transport (10 atoms, 12 bands, 146 irreducible k-points): 8 s on 4 vCPUs (AMD EPYC).", "BoltzTraP2, band interpolation and search for valleys (10 atoms, 12 bands, 146 irreducible k-points): 3 s on 4 vCPUs (AMD EPYC).", "Together these used 71 vCPU-minutes."]}}